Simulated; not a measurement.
{"formula": "Y6AgIn2", "space_group": "P4_2/mnm", "property": "Bader charges", "method": {"name": "r²SCAN, with Bader's analysis of the density", "program": "our DFT code", "known_error": "In our tests on over 100 crystals, our DFT code's and VASP's mean charges of an element differed by 0.01 e in the median, and by about 0.3 e at most, in perchlorates, where our DFT code's match a calculation with all the electrons."}, "notes": ["Sites are numbered by element in the order of the structure's list, and are given only where an element's atoms differ by 0.05 e or more.", "A Bader charge is not an oxidation state: in a salt it's usually smaller, and in an alloy it also counts how the atoms share the space.", "Our own script averages the atoms' charges, and gives any maximum of the density on a bond between two like atoms of a non-metal or metalloid to those atoms.", "Electrons between the atoms, as in an electride, count as an atom's unless the density has a maximum there.", "The remaining notes are on the crystal's structure and ground state.", "r²SCAN can give a metal moments that are too large, or that the real one lacks, and can choose the wrong order."], "structure": {"cell": {"a": 10.011, "c": 5.077}, "sites": [["Y", "4f", 0.378, 0.378, 0], ["Y", "8i", 0.0253, 0.3162, 0], ["Ag", "2a", 0, 0, 0], ["In", "4g", 0.2944, 0.7056, 0]], "relaxed_in": "r²SCAN", "starting_structure": "a calculated one from the Alexandria database"}, "values": {"mean_charges_e": {"Y": 1.05, "Ag": -1.71, "In": -2.2}, "charges_of_unlike_sites_e": {"Y1": 1.14, "Y2": 1.01}, "mean_basin_volumes_Å3": {"Y": 22.6, "Ag": 32.2, "In": 42.1}, "electrons_outside_the_atoms_per_formula_unit": 0.21}, "ground_state": {"method": "r²SCAN", "program": "our DFT code", "energy_above_hull_meV_per_atom": 62, "magnetic_order": "ferromagnetic"}, "notes_on_the_results": {"notes": ["The density has maxima away from the nuclei, whose 0.21 electrons per formula unit belong to no atom."]}, "run_times": {"this_property": ["Our DFT code, r²SCAN single point with Bader charges (18 atoms, 180 k-points, spin-polarised): 67 s on 16 vCPUs (AMD EPYC)."]}}